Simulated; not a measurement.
{"formula": "Sr2LaRuO6", "space_group": "P2_1/c", "property": "electric field gradients and quadrupole couplings", "method": {"name": "r²SCAN", "program": "dft", "known_error": "In our tests on 74 crystals, none a known magnet or with a U, 83 quadrupole couplings lay typically 10% from the measured ones, but small ones can be far off, and in four salts with nearly degenerate d orbitals Fe's Mössbauer splittings were mostly 1.6 to 3 times too large."}, "notes": ["The gradients are for atoms at rest. Vzz is the tensor's principal value of largest size. A coupling is the size of eQVzz/h, for the isotope's tabulated quadrupole moment Q (Stone, IAEA, INDC(NDS)-0833, 2021). A site's number counts its element's sites in the structure's order.", "The gradients are those of the magnetic state, whose order, uneven filling of the orbitals or slight distortion can give a site a gradient or an asymmetry that the structure's symmetry forbids. Where it makes a site's atoms differ, the largest is given. An NQR line leaves out the hyperfine field of that order, which would split it.", "The remaining notes are on the crystal's structure and ground state.", "r²SCAN can choose the wrong magnetic order, or give one to a crystal that really has none."], "caution": "The crystal's structure or ground state is in some doubt; see the notes after the results.", "structure": {"cell": {"a": 5.857, "b": 5.997, "c": 10.134, "beta": 124.49}, "sites": [["Sr", "4e", 0.2641, 0.0468, 0.7502], ["La", "2a", 0, 0, 0], ["Ru", "2d", 0.5, 0, 0.5], ["O", "4e", 0.1832, 0.0331, 0.2761], ["O", "4e", 0.2784, 0.6858, 0.0466], ["O", "4e", 0.3742, 0.2314, 0.054]], "relaxed_in": "r²SCAN", "starting_structure": "a calculated one from the Alexandria database"}, "values": {"sites": {"Sr": {"Vzz_1e21_V_per_m2": -5.05, "asymmetry": 0.26, "isotope": "87Sr", "quadrupole_coupling_size_MHz": 37.2, "highest_NQR_line_MHz": 6.17}, "La": {"Vzz_1e21_V_per_m2": 3.45, "asymmetry": 0.34, "Vzz_axis": "at 78° to its shortest bond (to O)", "isotope": "139La", "quadrupole_coupling_size_MHz": 17.2, "highest_NQR_line_MHz": 3.64}, "Ru": {"Vzz_1e21_V_per_m2": 1.01, "asymmetry": 0.68, "isotope": "101Ru", "quadrupole_coupling_size_MHz": 11.3, "highest_NQR_line_MHz": 3.15}, "O1": {"Vzz_1e21_V_per_m2": 5.78, "asymmetry": 0.17, "isotope": "17O", "quadrupole_coupling_size_MHz": 3.58, "highest_NQR_line_MHz": 1.07}, "O2": {"Vzz_1e21_V_per_m2": 5.24, "asymmetry": 0.38, "isotope": "17O", "quadrupole_coupling_size_MHz": 3.24, "highest_NQR_line_MHz": 0.947}, "O3": {"Vzz_1e21_V_per_m2": 5.73, "asymmetry": 0.43, "isotope": "17O", "quadrupole_coupling_size_MHz": 3.55, "highest_NQR_line_MHz": 1.03}}}, "ground_state": {"method": "r²SCAN", "program": "dft", "energy_above_hull_meV_per_atom": 25, "magnetic_order": "antiferromagnetic"}, "notes_on_the_results": {"notes": ["The remaining notes are on the crystal's structure and ground state.", "Without a U, the gap in r²SCAN of a compound with moments on an open d shell can be several times too narrow.", "The ground state leaves out spin–orbit coupling, which is strong on Ru, and can change or remove the moments, and with them the order and any gap."]}, "run_times": {"this_property": ["r²SCAN single point with electric field gradients (20 atoms, 140 k-points, spin-polarised): 36 s on 16 vCPUs (AMD EPYC)."]}}